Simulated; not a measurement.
{"formula": "CsLiZnS2", "space_group": "I-4m2", "property": "spin–orbit splittings at the band edges", "method": {"name": "r²SCAN with spin–orbit coupling", "program": "dft", "known_error": "In our tests on 11 semiconductors with no atom heavier than tellurium, r²SCAN's split-off energies were typically 5% under the measured ones (in Carrier and Wei, arXiv:cond-mat/0403409), while its gaps are usually too narrow, and its spin splittings have had only one test against measurement (Sakano et al., arXiv:1205.3005)."}, "notes": ["The bands, and so the gap, were made self-consistent with spin–orbit coupling, with no atom moved.", "The remaining notes are on the crystal's structure and ground state.", "The gap in r²SCAN is typically 20 to 30% too narrow, by our tests."], "structure": {"cell": {"a": 4.045, "c": 14.157}, "sites": [["Cs", "2a", 0, 0, 0], ["Li", "2c", 0, 0.5, 0.25], ["Zn", "2d", 0, 0.5, 0.75], ["S", "4e", 0, 0, 0.3414]], "relaxed_in": "r²SCAN", "starting_structure": "a calculated one from the Materials Project"}, "values": {"r²SCAN_gap_without_the_coupling_eV": 3.18, "r²SCAN_gap_with_the_coupling_eV": 3.15, "valence_top_at": "Γ", "conduction_bottom_at": "Γ", "valence_split_off_energy_eV": 0.1, "valence_spin_splitting_meV": 0, "valence_spin_splitting_coefficient_α_eV_Å": "under 0.05", "conduction_spin_splitting_meV": 0, "conduction_spin_splitting_coefficient_α_eV_Å": "under 0.05"}, "ground_state": {"method": "r²SCAN", "program": "dft", "energy_above_hull_meV_per_atom": 0, "magnetic_order": "none"}, "notes_on_the_results": {"notes": ["Without the coupling, the valence edge at Γ has three levels within 34 meV. With it, the second pair of levels there lies 14 meV lower than the first, and the third 112 meV lower. That fits one threefold level which the crystal field has split, with a split-off energy of 101 meV, though the levels' orbitals weren't examined.", "Without the coupling, the conduction edge isn't a threefold level that lies clear of the other bands, so it gets no split-off energy.", "Spins at the valence edge: the band's two branches lie within 1 meV of each other. Near Γ they have no splitting that is linear in k, or one with a coefficient under 0.05 eV Å. The fit gives about 0.027, which is too small to be resolved here.", "Spins at the conduction edge: the band's two branches lie within 1 meV of each other. Near Γ they have no splitting that is linear in k, or one with a coefficient under 0.05 eV Å."]}, "run_times": {"this_property": ["r²SCAN+SOC single point with band energies (5 atoms, 72 k-points, with a search for the band edges over many further k-points): 11 s on 16 vCPUs (Intel Xeon)."]}}